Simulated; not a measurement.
{"formula": "CsZnBP2O8", "space_group": "P-1", "property": "orbital make-up of the electronic states", "method": {"name": "r²SCAN, with Löwdin's projections of the states", "program": "our DFT code", "known_error": "In our tests on 61 crystals, our DFT code and VASP agreed within 0.05 eV on a centre and 1 point on a share nine times in ten, but another choice of orbitals often changes a share by 10 to 60% of itself, and typically moves a centre by 0.1 eV, or by 0.3 for an early metal's d and 0.7 for a metal's p."}, "notes": ["Our DFT code projects the states on free atoms' orbitals, made orthogonal by Löwdin's method, and our own script averages over energy, so counts and shares are approximate.", "A shell's centre is the mean energy of the middle 80% of its filled states, over all its element's atoms, and its marks are the means around their 10% and 90% points. Its count includes its share of the bonds, so a formally empty shell has one too.", "What a shell has below the lowest energy that is counted, as in the 2s bands of N, O and F, is left out, so its count can be short.", "In our tests against measurement (in arXiv:1505.05245 and arXiv:2007.11150), r²SCAN put the d states of Zn and Cd 1.6 to 3.2 eV too high.", "Energies are from the valence-band top, and states are counted down to −12 eV, or −17 for Cs 5p and Zn 3d. A shell may have gaps between its marks, so its centre is a mean and needn't be a level. Weight in a distant band can pull a mark far out, and the centre too.", "The shares of the highest filled and the lowest empty state are means over any states that are degenerate with them. Those within 0.3 eV can differ, since a flatter band nearby can outweigh that state.", "The empty d shell of Cs isn't projected on, so the other atoms' shares take in part of that weight.", "These states are calculated without spin–orbit coupling, which would split Cs 5p.", "The remaining notes are on the crystal's structure and ground state.", "The gap in r²SCAN is typically 20 to 30% too narrow, by our tests."], "caution": "Some of these results are doubtful; see the notes after them.", "structure": {"cell": {"a": 7.53, "b": 7.903, "c": 8.032, "alpha": 117.93, "beta": 102.84, "gamma": 104.64}, "sites": [["Cs", "2i", 0.2377, 0.3494, 0.0939], ["Zn", "2i", 0.2965, 0.7077, 0.7572], ["B", "2i", 0.2028, 0.9342, 0.4336], ["P", "2i", 0.0567, 0.2279, 0.4346], ["P", "2i", 0.4601, 0.901, 0.2277], ["O", "2i", 0.0475, 0.7602, 0.4147], ["O", "2i", 0.0851, 0.8029, 0.7555], ["O", "2i", 0.1019, 0.0297, 0.3499], ["O", "2i", 0.2476, 0.426, 0.5492], ["O", "2i", 0.2979, 0.8302, 0.3011], ["O", "2i", 0.3428, 0.0917, 0.6469], ["O", "2i", 0.399, 0.7203, 0.0086], ["O", "2i", 0.4867, 0.1108, 0.2576]], "relaxed_in": "r²SCAN", "starting_structure": "a measured one from the Crystallography Open Database"}, "values": {"filled_shells": {"Cs 5p": {"electrons_per_atom": 6.0, "centre_eV": -5.64, "lower_mark_eV": -6.0, "upper_mark_eV": -4.8}, "Zn 3d": {"electrons_per_atom": 9.9, "centre_eV": -3.51, "lower_mark_eV": -5.3, "upper_mark_eV": -1.3}, "B 2p": {"electrons_per_atom": 1.1, "centre_eV": -6.75, "lower_mark_eV": -8.9, "upper_mark_eV": -3.3}, "P 3p": {"electrons_per_atom": 1.1, "centre_eV": -5.28, "lower_mark_eV": -8.2, "upper_mark_eV": -2.2}, "O 2p": {"electrons_per_atom": 5.1, "centre_eV": -2.86, "lower_mark_eV": -7.2, "upper_mark_eV": -0.4}}, "shares_within_0.3_eV_of_the_valence_band_top_percent": {"O 2p": 90, "Zn 3d": 7, "the rest": 2}, "shares_within_0.3_eV_of_the_conduction_band_bottom_percent": {"O 2p": 6, "P 3p": 1, "the rest": 93}, "shares_of_the_highest_filled_state_percent": {"O 2p": 90, "Zn 3d": 8, "the rest": 1}, "shares_of_the_lowest_empty_state_percent": {"O 2p": 4, "the rest": 95}}, "ground_state": {"method": "r²SCAN", "program": "our DFT code", "energy_above_hull_meV_per_atom": 0, "magnetic_order": "none"}, "notes_on_the_results": {"notes": ["The highest energy at which Cs 5p holds most of the states is −5.54 eV, with no empty range between that and the next filled states.", "The rest of the states lies in shells that aren't named, such as most elements' outer s, or in no orbital, as between the atoms. At the conduction-band bottom it is so large that the named shells are a poor description. Most metals' empty p shells aren't projected on, so their neighbours' counts and shares take in part of that weight."]}, "run_times": {"this_property": ["Our DFT code, r²SCAN single point with density of states (26 atoms, 4×4×4 k-mesh, 9×9×9 k-mesh for the density of states): 76 s on 16 vCPUs (AMD EPYC)."]}}